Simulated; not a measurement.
{"formula": "SrZrV2O8", "space_group": "P-3m1", "property": "band gap", "method": {"name": "HSE06, without phonons or spin–orbit coupling, but for the values that name the coupling", "program": "dft"}, "structure": {"cell": {"a": 5.61, "c": 6.902}, "sites": [["Sr", "1a", 0, 0, 0], ["Zr", "1b", 0, 0, 0.5], ["V", "2d", "1/3", "2/3", 0.2285], ["O", "2d", "1/3", "2/3", 0.9921], ["O", "6i", 0.1637, 0.8363, 0.3062]], "relaxed_in": "r²SCAN", "starting_structure": "a calculated one from the Alexandria database"}, "values": {"band_gap_eV": 4.56, "gap_type": "direct", "valence_top_at": "Γ", "conduction_bottom_at": "Γ", "least_direct_gap_eV": 4.56, "band_gap_with_spin_orbit_eV": 4.54}, "ground_state": {"method": "r²SCAN", "program": "dft", "energy_above_hull_meV_per_atom": 18, "band_gap_eV": 3.44, "magnetic_order": "none"}, "notes_on_the_results": {"notes": ["The gap with spin–orbit coupling is HSE06's, less the 0.02 eV that the coupling takes from the gap in r²SCAN on this structure."], "on_the_method": {"known_error": "In our tests on 35 oxides of early transition metals to which it gave over 4 eV, HSE06's gap was always wider than the measured one, mostly an edge of absorption, by 1.0 eV on average."}}, "run_times": {"this_property": ["HSE06 single point with band energies (12 atoms, 36 k-points, bands at 3 k-points): 15 s on 16 vCPUs (AMD EPYC).", "r²SCAN+SOC single point with band energies (12 atoms, 4×4×4 k-mesh, with a search for the band edges over many further k-points): 8 s on 16 vCPUs (AMD EPYC).", "Together these used 6.1 vCPU-minutes.", "Of these, the runs added for a study of the band edges with spin–orbit coupling (methods run: r²SCAN+SOC) used 2.1 vCPU-minutes.", "A calculation may also rest on runs that weren't added for it."]}}